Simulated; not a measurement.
{"formula": "ZrPt", "space_group": "Cmcm", "property": "pair of antisites", "of": {"defect": "Pt and Zr on each other's sites", "charge": 0}, "method": {"name": "r²SCAN supercell, relaxed in a fixed cell", "program": "dft", "known_error": "It wasn't checked against measurement; in our tests larger cells changed it by up to 0.52 eV, and may change it by more where the two atoms aren't neighbours or leave their sites."}, "notes": ["Two nearby atoms of unlike elements, from among Pt and Zr, were exchanged in a supercell of 48 atoms that repeats every 10.3 Å, and all atoms were relaxed in the fixed cell.", "The values leave out spin–orbit coupling."], "structure": {"cell": {"a": 3.441, "b": 10.397, "c": 4.28}, "sites": [["Zr", "4c", 0, 0.1411, 0.25], ["Pt", "4c", 0, 0.4077, 0.25]], "relaxed_in": "r²SCAN", "starting_structure": "a calculated one from the Materials Project"}, "values": {"energy_to_exchange_two_nearby_atoms_eV": 4.33}, "ground_state": {"method": "r²SCAN", "program": "dft", "energy_above_hull_meV_per_atom": 0, "magnetic_order": "none"}, "notes_on_the_results": {"notes": ["The cheapest pair is Pt–Zr (2.79 Å), whose exchange takes 4.33 eV.", "The mean distance to the atoms that were nearest to each site goes from 2.85 to 3.05 Å with Zr on Pt's site (6 Zr and 3 Pt, which end at 2.63 to 3.41 Å) and from 2.84 to 2.92 Å with Pt on Zr's site (1 Zr and 6 Pt, which end at 2.63 to 3.65 Å). Those atoms are each site's nearest before the swap, and needn't be so afterwards. The distances that shorten by 0.4 Å or more, to under 3.6 Å, are 1 Pt–Zr from 3.44 to 2.76 Å, 1 Pt–Zr from 3.44 to 2.96 Å and 2 Pt–Zr from 3.56 to 3.00 Å. In all, 1 Pt and 1 Zr move by 0.7 to 0.8 Å.", "The final run's finer k-points raised the swap's energy by 0.11 eV, which is included. One Pt lies 6.2 Å away, about as far as the supercell reaches, yet its bond to one Zr, which is 5.5 Å from the defect, goes from 2.79 to 2.93 Å. So the distortion may be that of the defect and its copies together, and a lone one's may differ. A learned potential (PET-OMat) gave DFT its first guesses, and found no other low minimum by pushing the atoms around this pair, leaving aside any in which it goes back. Also relaxed: Pt–Zr (2.98 Å), 0.06 eV higher; Pt–Zr (2.77 Å), 0.18 eV higher. Part of that comparison is only on the relaxation's coarser k-points."]}, "run_times": {"this_property": ["The learned potential PET-OMat, relaxations of a supercell with an antisite pair (48 atoms, 3 defect positions): 38 s on 16 vCPUs (Intel Xeon).", "r²SCAN relaxation in a fixed cell, 5 runs (48 atoms, 16 k-points): from 39 s (6 steps) to 1.7 min (7 steps) on 16 vCPUs (AMD EPYC), summing to 5.9 min.", "r²SCAN single point, 7 runs (48 atoms): from 60 s (16 k-points, spin-polarised) to 4.9 min (180 k-points) on 16 vCPUs (AMD EPYC), summing to 17 min.", "r²SCAN single point, 2 runs (4 atoms): 6 s (192 k-points) and 20 s (2,160 k-points) on 4 vCPUs (AMD EPYC).", "Together these used 6.4 vCPU-hours.", "Its runs, timed or not, include those on the perfect crystal."]}}